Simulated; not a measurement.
{"formula": "ZrRu", "space_group": "Pm-3m", "property": "a structure, formation energy and energy above competing phases from up to four learned potentials", "method": {"name": "a look by learned potentials, starting from the crystal as relaxed in r²SCAN", "program": "UPET 0.3.1; MACE 0.3.16; ASE 3.30", "run_in": "the learned potential PET-MAD", "as_run": ["Learned potentials relaxed the crystal again, with its symmetry kept, so the structure and all values here come from their relaxations and not from DFT's. They give no moments and no gap. This is PET-MAD's structure."], "in_general": "Up to four learned potentials, and not DFT, relax the crystal, its elements and its likeliest competing phases: PET-MAD 1.6 and PET-OMATPES, which learned r²SCAN, and PET-OMat and MACE-MPA-0, which learned PBE. The first that suits it gives the values. None has dispersion or tells magnetic orders apart. For nine in ten dense, nonmagnetic crystals, volume was within 1% of r²SCAN's, and energy above competing phases within 25 meV per atom. ASE relaxes each structure, and our own scripts compare their energies. A gas is taken as a solid, with a fixed correction to r²SCAN's gas in the potentials that learned that functional."}, "notes": ["potential | learned from | space group | volume (Å³ per atom) | formation energy (eV per atom) | height above the lowest mixture (meV per atom)", "Fixed settings of the potentials' relaxations of a crystal and its competing phases, unless a run says otherwise: BFGS moves the atoms and the cell together, in steps of up to 0.15 Å, until the forces are under 0.003 eV/Å or ten energies in a row lie within 0.04 meV per atom. It stops after 300 steps, or fewer in a cell of over 20 atoms, and has then settled only if its energy moved by under 2 meV per atom in the last fifth of those steps."], "structure": {"cell": {"a": 3.259}, "sites": [["Zr", "1a", 0, 0, 0], ["Ru", "1b", 0.5, 0.5, 0.5]], "relaxed_in": "r²SCAN", "starting_structure": "a measured one from the Crystallography Open Database"}, "values": {"volume_in_a_learned_potential_at_its_own_relaxed_structure_in_Å³_per_atom": 17.49, "formation_energy_in_a_learned_potential_at_its_own_relaxed_structures_in_eV_per_atom": -0.728, "energy_above_competing_phases_in_a_learned_potential_at_its_own_relaxed_structures_in_meV_per_atom": -217}, "notes_on_the_results": {"notes": ["Learned potentials relaxed the crystal again, with its symmetry kept, so the structure and all values here come from their relaxations and not from DFT's. They give no moments and no gap. This is PET-MAD's structure.", "Relaxed ZrRu: space group Pm-3m, 2 atoms in the primitive cell, 17.49 Å³ per atom, 9.13 g/cm³", "{\"group\": \"Pm-3m\", \"cell\": {\"a\": 3.27}, \"sites\": [[\"Zr\", \"1a\", 0, 0, 0], [\"Ru\", \"1b\", 0.5, 0.5, 0.5]]}", "Neighbours: Zr has 8 Ru at 2.83 Å and 6 Zr at 3.27 Å. Ru has 8 Zr at 2.83 Å and 6 Ru at 3.27 Å.", "PET-MAD | r²SCAN | Pm-3m | 17.49 | −0.728 | −217", "PET-OMATPES | r²SCAN | Pm-3m | 17.35 | −0.744 | −227", "PET-OMat | PBE | Pm-3m | 17.50 | −0.652 | −190", "MACE-MPA-0 | PBE | Pm-3m | 17.60 | −0.644 | −187", "Each potential's energies are on its own scale. It relaxed the elements too, and the listed phases that were likeliest to compete: 4 compounds of other formulas. In PET-MAD the energy above these competing phases is −217 meV per atom, which is the height above the mixture.", "In each potential, the lowest mixture is 62% Zr₃Ru₂ (from Alexandria, space group P4/mmm) and 38% ZrRu₂ (from the Materials Project, space group P6_3/mmc), by atoms.", "Relaxing the crystal took 2 steps in PET-MAD, 2 steps in PET-OMATPES (from PET-MAD's result), 2 steps in PET-OMat and 2 steps in MACE-MPA-0."]}, "run_times": {"this_calculation": ["The learned potentials MACE-MPA-0, PET-MAD, PET-OMat and PET-OMATPES, relaxation in each, 9 runs: from 13 s (2 atoms) to 27 s (24 atoms) on 4 vCPUs, summing to 3.1 min."]}}